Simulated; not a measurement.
{"material": "amorphous SiO₂/largely crystalline HfO₂ with an oxide layer of 75% Pm and 25% Mg", "family": "dipole layers between amorphous silica and largely crystalline hafnia", "design": {"dopant": "Pm", "codopant": "Mg", "share": 25}, "added_cations_1e14_per_cm2": {"Mg": 1.81, "Pm": 5.44}, "method": "Learned potentials made this structure. NEP89 quenched the two films, and PET-MAD relaxed them, and then, with every mass set to 25 u, melted the middle of the stack at 5000 K, held it at 3200 K for 4.5 ps, cooled it to 1400 K in 9 ps and then to 100 K, and relaxed it. r²SCAN in our DFT code at 500 eV (PAW, Γ point, dipole correction) then relaxed it for up to 12 steps, towards 0.12 eV/Å. Atoms tagged 0 stayed where the potentials put them, and those tagged 2 moved as one body. The undoped stacks' and crystalline oxides' values were calculated beforehand in our DFT code, with the same PAW files. A threshold shift is the vacuum step of a blank, which is the same stack with a layer of HfO₂, less this stack's. The learned potential is poor for open 4f shells, so it melted La in place of Pm, and only the DFT relaxation tells the two apart. There Pm is trivalent, with its 4f electrons held in the core, so their levels are left out of the gap.", "check_against_measurements": "This method missed its check: for six elements, differences between mean shifts were 0.32 V off, where 0.25 was allowed and predicting no change gives 0.44. That supports a large change's direction, and not its size. The other quantities are unchecked. No measured shift was compared for Pm.", "limits": "There is no silicon channel, gate metal or fixed charge, and the layer was put at the interface by hand. The potentials have no explicit long-range electrostatics. PET-MAD's energies favour large dipoles more than r²SCAN's do, so it probably exaggerates differences between layers. The slab's free faces can set its gap. The melt's height is fixed by an assumed volume for each oxide, which the added thickness mostly repeats.", "note": "This is one small glass. Its step scatters from glass to glass by 0.6 to 1.2 V, depending on the layer, so only the mean of many is a prediction. A state's shares are as our DFT code divides it among the atoms, and another division would give other shares.", "caution": "Some of these results are doubtful; see the notes after them.", "zero_of_the_shifts": "The blank only adds HfO₂ to HfO₂, which should shift nothing, yet its vacuum step lies 0.26 ± 0.05 V from that of the stack with no layer, for an unknown cause. So the zero of these shifts is unsure by about that much, and those from the blank were mostly more negative than the measured ones.", "threshold_shift_of_all_cells_V": {"mean": -0.619, "standard_error": 0.078, "cells": 128, "mean_from_the_stack_with_no_layer": -0.355}, "r2SCAN": {"vacuum_step_hafnia_less_silica_eV": 1.258, "slab_gap_eV": 3.981, "highest_filled_state_shares": {"Si": 0.0, "O": 0.95, "Hf": 0.04, "Pm": 0.0, "Mg": 0.0}, "lowest_empty_state_shares": {"Si": 0.17, "O": 0.65, "Hf": 0.03, "Pm": 0.15, "Mg": 0.0}, "threshold_shift_V": -1.655, "largest_force_left_eV_per_angstrom": 0.117, "dopants": {"Mg": {"effective_coordination_number": 3.86, "oxygen_bond_angstrom": 1.969, "share_of_its_oxygens_on_Si": 0.0, "share_of_its_oxygens_on_Hf": 0.83}, "Pm": {"effective_coordination_number": 5.26, "oxygen_bond_angstrom": 2.35, "share_of_its_oxygens_on_Si": 0.52, "share_of_its_oxygens_on_Hf": 0.63}}, "Si_O_Si_bridges": 42, "oxygens_on_one_Si": 12, "O_O_bonds": 0}, "structure_from_the_learned_potentials": {"cell_angstrom": [10.5, 10.5, 30.0], "elements": "Si O O Si Si Si Si O O Si Si O Si O O O O O O Si O O Si O O O O Si O Si O Si O O O O O O Si O O O Si O Si O Si Si O Si O Si Si O O Si O O O O O O O Si O Si O O O O O O O O O O Hf O O O O O O Hf Hf O Hf Hf Hf Hf O Hf O O Hf Hf Hf O O O O O O Hf Hf O O O O O O O Hf O O Hf O O O O O Hf O Hf O O O O O O O Hf O Hf O Hf Hf O O O Hf O Hf Hf O Pm Pm Pm O O O O O O Pm Pm Mg O Mg O Pm O O", "tags": "1110011111001010100011011001101010001010101110000111001010011011011101011112112112111111121112112111212211211121221112212111221212211211211122111111111111111111111", "positions_angstrom": [[2.936, 8.634, 13.668], [4.551, 4.745, 10.484], [2.541, 7.067, 13.469], [3.596, 3.694, 6.626], [5.059, 10.08, 8.446], [7.083, 4.272, 13.799], [3.254, 3.543, 13.918], [9.234, 9.637, 12.786], [1.594, 0.012, 17.885], [1.269, 6.362, 12.607], [6.963, 6.134, 8.213], [6.933, 4.547, 8.504], [9.326, 8.02, 13.018], [4.485, 0.013, 5.235], [6.107, 3.998, 12.514], [4.47, 0.942, 7.749], [4.128, 2.346, 13.222], [0.477, 1.61, 7.893], [4.698, 9.013, 7.298], [1.615, 8.083, 7.084], [5.062, 0.587, 11.751], [10.273, 5.81, 9.356], [4.222, 6.594, 6.578], [0.01, 3.944, 11.329], [9.188, 1.919, 12.336], [10.227, 4.294, 7.235], [6.672, 10.283, 8.612], [4.784, 9.56, 11.322], [8.069, 3.612, 10.683], [5.058, 1.201, 6.232], [8.573, 4.39, 13.144], [3.952, 9.093, 5.834], [9.862, 10.49, 9.68], [4.401, 7.62, 5.298], [2.312, 8.982, 5.875], [0.42, 6.954, 7.012], [9.635, 9.154, 17.576], [8.428, 6.353, 7.51], [4.397, 3.351, 9.674], [5.656, 6.439, 7.321], [0.245, 7.592, 12.295], [4.059, 3.789, 8.173], [3.685, 1.506, 11.902], [3.448, 2.398, 10.558], [7.231, 3.272, 9.384], [4.502, 2.638, 5.782], [7.608, 0.792, 7.713], [0.862, 3.185, 7.71], [8.03, 2.126, 8.585], [6.788, 7.319, 11.228], [6.561, 5.601, 14.528], [0.759, 4.834, 10.219], [9.959, 5.845, 7.751], [2.048, 3.235, 6.61], [8.181, 7.331, 12.003], [10.395, 0.1, 8.146], [6.903, 6.931, 9.653], [1.39, 3.783, 9.136], [3.802, 5.15, 5.977], [4.325, 9.582, 9.775], [2.372, 0.672, 12.135], [8.996, 0.065, 7.284], [1.736, 3.071, 14.056], [4.974, 5.025, 12.005], [0.916, 9.347, 7.885], [9.108, 3.473, 11.928], [5.828, 2.569, 9.747], [1.598, 9.265, 14.38], [6.688, 1.162, 6.397], [1.741, 5.75, 11.149], [2.917, 7.122, 7.493], [9.212, 7.585, 14.559], [2.384, 7.757, 17.174], [0.635, 2.387, 17.952], [7.622, 6.994, 18.782], [6.824, 0.102, 24.765], [8.481, 2.083, 16.113], [6.347, 7.854, 16.266], [8.754, 5.878, 23.125], [1.284, 3.641, 20.227], [3.732, 4.878, 13.052], [10.018, 3.838, 22.383], [2.675, 1.01, 15.48], [10.274, 0.479, 18.717], [0.169, 4.373, 18.526], [9.427, 1.958, 20.023], [2.586, 7.226, 19.391], [7.894, 3.058, 19.131], [0.27, 2.255, 21.469], [5.351, 5.678, 23.634], [10.337, 1.858, 15.471], [5.621, 2.161, 21.797], [9.153, 4.591, 19.876], [3.664, 9.269, 23.593], [7.179, 10.173, 20.056], [10.414, 5.697, 21.668], [7.69, 7.456, 22.418], [4.555, 7.593, 18.888], [4.101, 10.311, 17.499], [6.684, 1.694, 20.09], [6.736, 4.679, 24.608], [8.582, 1.203, 17.887], [0.456, 7.379, 22.888], [5.584, 9.72, 23.574], [5.979, 6.56, 19.854], [6.655, 8.32, 20.822], [7.498, 2.544, 22.675], [6.222, 6.031, 21.824], [6.711, 9.826, 18.251], [4.135, 2.617, 20.25], [2.076, 2.341, 22.509], [3.333, 7.631, 21.148], [2.828, 0.413, 22.337], [6.149, 7.748, 23.745], [9.847, 6.268, 17.478], [9.706, 7.658, 18.967], [6.249, 2.74, 17.563], [6.469, 0.134, 21.957], [4.71, 3.965, 22.611], [9.145, 9.775, 20.09], [3.597, 6.409, 24.136], [2.971, 4.025, 21.366], [5.254, 5.438, 17.34], [2.547, 9.681, 16.367], [8.632, 9.135, 23.036], [9.976, 0.67, 22.48], [0.668, 5.443, 13.734], [8.988, 2.265, 24.714], [1.369, 4.642, 16.784], [1.924, 5.504, 22.102], [4.544, 1.155, 23.161], [1.736, 2.715, 16.264], [6.383, 4.445, 19.613], [8.266, 0.794, 23.595], [7.312, 0.529, 15.603], [10.317, 9.106, 21.802], [8.39, 3.921, 23.81], [1.374, 0.824, 20.324], [3.878, 0.065, 20.672], [9.257, 7.333, 20.988], [2.547, 7.537, 22.892], [1.542, 9.468, 22.641], [3.05, 0.944, 19.102], [4.771, 3.871, 18.47], [3.69, 8.886, 12.253], [7.627, 5.909, 16.713], [8.219, 0.213, 11.083], [4.581, 6.432, 15.44], [6.278, 8.89, 11.344], [5.592, 6.526, 11.984], [7.113, 3.093, 14.888], [3.979, 8.79, 14.903], [3.636, 5.244, 19.726], [0.792, 6.114, 19.57], [0.602, 0.871, 13.499], [0.674, 6.67, 15.645], [5.31, 8.774, 17.642], [3.8, 3.753, 15.42], [7.811, 9.423, 16.651], [3.387, 2.485, 17.712], [5.168, 1.537, 15.877], [0.917, 8.555, 19.865], [8.808, 3.78, 17.368]]}, "structure_after_r2SCAN": {"cell_angstrom": [10.5, 10.5, 30.0], "elements": "Si O O Si Si Si Si O O Si Si O Si O O O O O O Si O O Si O O O O Si O Si O Si O O O O O O Si O O O Si O Si O Si Si O Si O Si Si O O Si O O O O O O O Si O Si O O O O O O O O O O Hf O O O O O O Hf Hf O Hf Hf Hf Hf O Hf O O Hf Hf Hf O O O O O O Hf Hf O O O O O O O Hf O O Hf O O O O O Hf O Hf O O O O O O O Hf O Hf O Hf Hf O O O Hf O Hf Hf O Pm Pm Pm O O O O O O Pm Pm Mg O Mg O Pm O O", "tags": "1110011111001010100011011001101010001010101110000111001010011011011101011112112112111111121112112111212211211121221112212111221212211211211122111111111111111111111", "positions_angstrom": [[2.938, 8.615, 13.624], [4.535, 4.814, 10.429], [2.554, 7.045, 13.46], [3.596, 3.694, 6.626], [5.059, 10.08, 8.446], [7.008, 4.215, 13.742], [3.222, 3.555, 13.87], [9.32, 9.609, 12.792], [1.494, -0.006, 17.764], [1.292, 6.328, 12.607], [6.963, 6.134, 8.213], [6.933, 4.547, 8.504], [9.362, 7.981, 13.003], [4.485, 0.013, 5.235], [6.095, 4.039, 12.399], [4.47, 0.942, 7.749], [4.132, 2.348, 13.221], [0.477, 1.61, 7.893], [4.698, 9.013, 7.298], [1.615, 8.083, 7.084], [5.058, 0.614, 11.714], [10.286, 5.816, 9.348], [4.222, 6.594, 6.578], [-0.003, 3.972, 11.328], [9.27, 1.855, 12.264], [10.227, 4.294, 7.235], [6.672, 10.283, 8.612], [4.805, 9.58, 11.309], [8.085, 3.596, 10.678], [5.058, 1.201, 6.232], [8.543, 4.266, 13.169], [3.952, 9.093, 5.834], [9.86, 10.475, 9.671], [4.401, 7.62, 5.298], [2.312, 8.982, 5.875], [0.42, 6.954, 7.012], [9.54, 9.136, 17.462], [8.428, 6.353, 7.51], [4.394, 3.386, 9.683], [5.656, 6.439, 7.321], [0.248, 7.526, 12.248], [4.059, 3.789, 8.173], [3.677, 1.522, 11.895], [3.44, 2.452, 10.574], [7.23, 3.268, 9.391], [4.502, 2.638, 5.782], [7.608, 0.792, 7.713], [0.862, 3.185, 7.71], [8.03, 2.126, 8.585], [6.793, 7.356, 11.211], [6.532, 5.548, 14.494], [0.766, 4.838, 10.221], [9.959, 5.845, 7.751], [2.048, 3.235, 6.61], [8.184, 7.35, 11.985], [10.395, 0.1, 8.146], [6.907, 6.952, 9.637], [1.39, 3.783, 9.136], [3.802, 5.15, 5.977], [4.325, 9.575, 9.765], [2.38, 0.655, 12.081], [8.996, 0.065, 7.284], [1.711, 3.037, 13.932], [4.954, 5.081, 11.956], [0.916, 9.347, 7.885], [9.123, 3.424, 11.919], [5.816, 2.591, 9.742], [1.577, 9.27, 14.251], [6.688, 1.162, 6.397], [1.768, 5.732, 11.138], [2.917, 7.122, 7.493], [9.234, 7.517, 14.528], [2.264, 7.711, 16.985], [0.511, 2.367, 17.835], [7.523, 6.955, 18.656], [6.696, 0.073, 24.64], [8.359, 2.047, 15.961], [6.283, 7.828, 16.149], [8.626, 5.849, 23.0], [1.134, 3.63, 20.114], [3.728, 4.885, 13.006], [9.89, 3.809, 22.259], [2.562, 0.996, 15.348], [10.161, 0.458, 18.588], [0.031, 4.348, 18.42], [9.284, 1.925, 19.886], [2.484, 7.179, 19.286], [7.735, 3.016, 18.98], [0.125, 2.225, 21.342], [5.224, 5.649, 23.51], [10.234, 1.818, 15.338], [5.497, 2.139, 21.678], [8.999, 4.541, 19.709], [3.537, 9.24, 23.468], [7.082, 10.143, 19.957], [10.291, 5.676, 21.576], [7.563, 7.427, 22.294], [4.429, 7.588, 18.745], [4.021, 10.329, 17.362], [6.562, 1.655, 19.969], [6.608, 4.65, 24.484], [8.478, 1.18, 17.726], [0.328, 7.35, 22.764], [5.456, 9.692, 23.45], [5.867, 6.538, 19.71], [6.545, 8.285, 20.685], [7.37, 2.516, 22.55], [6.091, 6.006, 21.682], [6.622, 9.781, 18.162], [3.994, 2.59, 20.118], [1.948, 2.312, 22.385], [3.236, 7.574, 21.033], [2.7, 0.384, 22.212], [6.022, 7.72, 23.62], [9.738, 6.252, 17.339], [9.608, 7.635, 18.858], [6.084, 2.69, 17.463], [6.342, 0.105, 21.833], [4.582, 3.936, 22.487], [9.046, 9.739, 19.96], [3.47, 6.38, 24.012], [2.832, 3.978, 21.263], [5.258, 5.447, 17.272], [2.468, 9.676, 16.276], [8.505, 9.106, 22.911], [9.849, 0.641, 22.355], [0.696, 5.413, 13.733], [8.861, 2.236, 24.589], [1.241, 4.616, 16.668], [1.797, 5.475, 21.978], [4.417, 1.126, 23.036], [1.62, 2.698, 16.173], [6.228, 4.374, 19.533], [8.138, 0.765, 23.471], [7.137, 0.503, 15.503], [10.191, 9.08, 21.694], [8.263, 3.892, 23.685], [1.249, 0.82, 20.187], [3.755, 0.027, 20.544], [9.138, 7.3, 20.867], [2.42, 7.508, 22.768], [1.415, 9.439, 22.516], [2.937, 0.944, 19.002], [4.638, 3.874, 18.349], [3.742, 8.858, 12.233], [7.579, 5.931, 16.627], [8.307, 0.144, 11.143], [4.612, 6.451, 15.382], [6.324, 8.948, 11.302], [5.576, 6.583, 11.951], [6.909, 2.98, 14.752], [3.953, 8.752, 14.878], [3.476, 5.213, 19.575], [0.659, 6.092, 19.438], [0.661, 0.85, 13.48], [0.637, 6.616, 15.631], [5.214, 8.775, 17.513], [3.737, 3.784, 15.374], [7.709, 9.434, 16.559], [3.262, 2.47, 17.585], [5.04, 1.568, 15.82], [0.822, 8.525, 19.751], [8.617, 3.771, 17.184]]}, "notes_on_the_results": {"known_limit": "Where our DFT code holds a lanthanide's 4f shell in the core, it uses pslibrary's PAW files with an added f projector. That projector was set by agreement with VASP, so a repeat in VASP isn't wholly independent. "}, "run_times": ["melt and quench of 2 cells with the learned potential PET-MAD, 64 runs (163 atoms): 2,687 to 6,973 s each on 4 vCPUs (AMD EPYC, Intel Xeon).", "r²SCAN relaxation in our DFT code, 128 runs (163 atoms): 160 to 1,145 s each on 16 vCPUs (AMD EPYC, Intel Xeon).", "HSE06 single point in our DFT code, 4 runs (163 atoms): 549 to 961 s each on 16 vCPUs (AMD EPYC, Intel Xeon)."]}